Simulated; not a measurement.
{"material": "amorphous SiO₂/largely crystalline HfO₂ with an oxide layer of Sr, at 3.6×10¹⁴ cations/cm²", "family": "thinner and thicker dipole layers between amorphous silica and largely crystalline hafnia", "design": {"dopant": "Sr", "codopant": null, "share": 50, "cations": 4}, "added_cations_1e14_per_cm2": {"Sr": 3.63}, "method": "Learned potentials made this structure. NEP89 quenched the two films, and PET-MAD relaxed them, and then, with every mass set to 25 u, melted the middle of the stack at 5000 K, held it at 3200 K for 4.5 ps, cooled it to 1400 K in 9 ps and then to 100 K, and relaxed it. r²SCAN at 500 eV (PAW, Γ point, dipole correction) then relaxed it for up to 12 steps, towards 0.12 eV/Å. Atoms tagged 0 stayed where the potentials put them, and those tagged 2 moved as one body. The undoped stacks' and crystalline oxides' values were calculated beforehand in the DFT code, with the same PAW files. A threshold shift is the vacuum step of a blank, which is the same stack with a layer of HfO₂, less this stack's. The blank's layer has as many cations as this one. What HSE06 adds to the blank is taken from a blank with eight. No cell was tested for whether bonds still join the silica to the hafnia.", "check_against_measurements": "At this dose the method failed its check. With La, Al and Y, mean shifts from the blank were 0.165 V off, where predicting no shift gives 0.166, though the three came out in the measured order. From the stack with no layer, which wasn't the check's zero, they were 0.05 V off. The measured values were interpolated or scaled from other doses, and the other elements and quantities are unchecked at this one. Measured with Sr alone, in other stacks: the most negative of five caps of unknown dose (Kirsch et al., Applied Physics Letters, 2008), whose shifts were 0.25 to 0.6 V in size (Sivasubramani et al., VLSI Symposium 2007).", "limits": "There is no silicon channel, gate metal or fixed charge, and the layer was put at the interface by hand. The potentials have no explicit long-range electrostatics. PET-MAD's energies favour large dipoles more than r²SCAN's do, so it probably exaggerates differences between layers. The slab's free faces can set its gap. The melt's height is fixed by an assumed volume for each oxide, which the added thickness mostly repeats.", "note": "This is one small glass. Its step scatters from glass to glass by 0.6 to 1.2 V, depending on the layer, so only the mean of many is a prediction. A state's shares are as the DFT code divides it among the atoms, and another division would give other shares.", "zero_of_the_shifts": "The blank only adds HfO₂ to HfO₂, which should shift nothing, yet its vacuum step lies 0.21 ± 0.05 V from that of the stack with no layer, for an unknown cause. So the zero of these shifts is unsure by about that much, and those from the blank were mostly more negative than the measured ones.", "threshold_shift_of_all_cells_V": {"mean": -0.639, "standard_error": 0.076, "cells": 128, "mean_from_the_stack_with_no_layer": -0.425}, "r2SCAN": {"vacuum_step_hafnia_less_silica_eV": 0.882, "slab_gap_eV": 3.273, "highest_filled_state_shares": {"O": 0.95, "Si": 0.0, "Hf": 0.05, "Sr": 0.0}, "lowest_empty_state_shares": {"O": 0.69, "Si": 0.26, "Hf": 0.01, "Sr": 0.04}, "threshold_shift_V": -2.542, "largest_force_left_eV_per_angstrom": 0.09, "dopants": {"Sr": {"effective_coordination_number": 5.03, "oxygen_bond_angstrom": 2.53, "share_of_its_oxygens_on_Si": 0.65, "share_of_its_oxygens_on_Hf": 0.61}}, "Si_O_Si_bridges": 39, "oxygens_on_one_Si": 18, "O_O_bonds": 0}, "structure_from_the_learned_potentials": {"cell_angstrom": [10.5, 10.5, 28.0], "elements": "O Si O O O O Si O O O Si O O O Si O O Si O Si O Si O O O Si O Si Si O Si Si O O O O Si O O O O O Si O O O O O Si Si Si Si O O O O O O O O Si O O Si Si Si O O Si O Si O O Hf O Hf Hf Hf Hf O Hf O Hf Hf O O Hf O Hf O Hf O Hf O O Hf O O O Hf O Hf O O O O O O O O O O Hf O O O O O O O O O O O Hf Hf Hf O Hf O O Hf O O O O Hf O Hf O Hf O O O Sr Sr O O Sr O O Sr", "tags": "01010000100110100100010101110100001000111101111011010101101111101001001111221122122112121211222211111221222112212122211112221221111212111222212111111111", "positions_angstrom": [[2.121, 7.28, 5.279], [6.91, 9.033, 9.825], [10.264, 1.556, 8.014], [4.052, 3.585, 14.22], [2.691, 8.242, 7.768], [8.355, 8.876, 6.833], [4.831, 10.38, 6.162], [0.05, 10.174, 6.053], [4.583, 1.306, 12.208], [6.27, 8.581, 8.401], [0.687, 0.964, 6.79], [1.787, 0.162, 14.089], [1.216, 2.365, 10.104], [10.127, 7.461, 5.65], [0.243, 0.268, 13.712], [0.096, 8.623, 8.066], [5.405, 4.219, 6.428], [4.65, 5.228, 10.097], [1.073, 3.748, 7.618], [0.381, 2.865, 8.773], [3.674, 9.359, 5.584], [9.774, 4.514, 10.903], [3.021, 3.514, 5.756], [7.63, 7.632, 10.397], [0.8, 4.905, 5.295], [3.58, 3.645, 15.774], [9.172, 6.327, 14.31], [3.957, 8.975, 15.808], [0.868, 6.426, 5.862], [0.53, 5.518, 11.068], [1.425, 3.586, 6.043], [3.498, 0.993, 8.385], [4.831, 1.484, 5.688], [4.603, 10.494, 7.755], [8.059, 10.08, 9.921], [6.742, 6.724, 6.671], [9.913, 8.779, 6.603], [4.023, 2.496, 7.987], [3.534, 0.604, 9.956], [10.131, 3.336, 11.99], [0.195, 0.748, 12.062], [6.45, 3.223, 12.651], [6.857, 8.356, 6.915], [3.118, 5.731, 10.155], [10.017, 9.312, 13.674], [9.731, 3.843, 9.429], [5.644, 6.037, 11.125], [1.055, 6.288, 7.481], [1.895, 6.422, 11.016], [7.591, 6.622, 14.351], [1.317, 7.613, 8.371], [7.218, 6.412, 11.366], [0.813, 2.128, 5.64], [8.349, 5.25, 11.223], [2.126, 0.716, 7.533], [4.183, 7.369, 15.557], [2.058, 2.446, 12.756], [6.137, 9.443, 5.919], [4.649, 3.728, 10.698], [1.33, 7.602, 9.977], [4.932, 0.449, 10.785], [6.028, 1.594, 10.378], [6.574, 5.442, 14.718], [5.452, 5.758, 7.042], [5.501, 2.644, 11.536], [3.242, 7.932, 6.25], [4.287, 6.706, 6.435], [5.556, 9.454, 10.795], [4.372, 2.923, 6.444], [5.309, 5.519, 8.648], [0.871, 2.224, 11.726], [7.123, 7.084, 12.828], [4.556, 4.828, 18.945], [1.185, 6.026, 17.447], [2.581, 3.416, 20.7], [4.331, 4.83, 21.186], [7.106, 8.499, 17.268], [9.594, 3.822, 18.48], [4.331, 10.077, 21.2], [6.085, 5.942, 20.906], [4.534, 6.023, 17.213], [9.58, 3.412, 20.704], [0.831, 4.828, 21.186], [2.582, 8.841, 18.617], [2.366, 7.032, 12.362], [2.581, 0.69, 20.904], [9.833, 9.033, 18.534], [4.33, 8.703, 22.671], [8.9, 1.259, 16.323], [7.827, 3.455, 22.659], [5.723, 0.872, 16.976], [5.092, 4.02, 16.484], [9.582, 2.161, 22.288], [2.58, 8.664, 20.716], [4.328, 3.458, 22.657], [0.832, 10.076, 21.2], [10.11, 4.829, 16.851], [7.494, 7.974, 15.229], [0.839, 4.636, 19.055], [9.804, 8.133, 15.414], [5.351, 1.603, 15.185], [7.833, 4.828, 21.189], [0.831, 6.262, 22.717], [8.969, 7.651, 17.28], [4.332, 1.019, 22.716], [6.078, 3.418, 20.702], [6.079, 8.665, 20.716], [7.775, 4.498, 19.02], [7.226, 2.14, 17.596], [0.832, 1.018, 22.718], [0.834, 3.456, 22.657], [7.895, 9.571, 18.865], [2.581, 7.409, 22.295], [6.161, 6.876, 17.748], [7.837, 6.262, 22.72], [9.581, 0.685, 20.908], [6.083, 0.69, 20.906], [9.98, 9.897, 16.598], [5.236, 9.378, 16.778], [4.7, 1.986, 18.295], [10.068, 2.062, 17.75], [9.582, 5.94, 20.902], [9.579, 8.661, 20.715], [4.331, 6.263, 22.715], [5.99, 3.466, 18.647], [7.83, 10.075, 21.202], [6.082, 2.166, 22.287], [0.99, 10.152, 19.065], [3.367, 1.326, 14.105], [8.082, 2.923, 15.236], [2.7, 4.851, 16.392], [2.582, 2.166, 22.285], [4.065, 9.992, 19.12], [2.58, 5.942, 20.901], [3.048, 6.93, 18.076], [0.878, 7.118, 15.802], [6.293, 3.434, 14.66], [7.832, 1.017, 22.721], [9.583, 7.408, 22.295], [0.831, 8.703, 22.671], [6.083, 7.411, 22.297], [2.824, 2.215, 15.956], [7.826, 8.702, 22.673], [0.722, 7.578, 18.641], [2.275, 1.874, 18.604], [10.195, 4.074, 14.581], [4.124, 9.778, 14.392], [10.017, 1.4, 14.591], [4.481, 7.567, 13.16], [7.428, 10.433, 16.321], [2.677, 9.417, 16.667], [9.877, 9.144, 10.989]]}, "structure_after_r2SCAN": {"cell_angstrom": [10.5, 10.5, 28.0], "elements": "O Si O O O O Si O O O Si O O O Si O O Si O Si O Si O O O Si O Si Si O Si Si O O O O Si O O O O O Si O O O O O Si Si Si Si O O O O O O O O Si O O Si Si Si O O Si O Si O O Hf O Hf Hf Hf Hf O Hf O Hf Hf O O Hf O Hf O Hf O Hf O O Hf O O O Hf O Hf O O O O O O O O O O Hf O O O O O O O O O O O Hf Hf Hf O Hf O O Hf O O O O Hf O Hf O Hf O O O Sr Sr O O Sr O O Sr", "tags": "01010000100110100100010101110100001000111101111011010101101111101001001111221122122112121211222211111221222112212122211112221221111212111222212111111111", "positions_angstrom": [[2.121, 7.28, 5.279], [6.953, 9.009, 9.814], [10.264, 1.556, 8.014], [4.293, 3.575, 14.072], [2.691, 8.242, 7.768], [8.355, 8.876, 6.833], [4.831, 10.38, 6.162], [0.05, 10.174, 6.053], [4.679, 1.319, 12.161], [6.27, 8.581, 8.401], [0.687, 0.964, 6.79], [1.978, 0.207, 13.989], [1.303, 2.425, 10.049], [10.127, 7.461, 5.65], [0.431, 0.322, 13.626], [0.096, 8.623, 8.066], [5.405, 4.219, 6.428], [4.687, 5.204, 10.108], [1.073, 3.748, 7.618], [0.381, 2.865, 8.773], [3.674, 9.359, 5.584], [9.79, 4.49, 10.873], [3.021, 3.514, 5.756], [7.649, 7.574, 10.289], [0.8, 4.905, 5.295], [3.811, 3.755, 15.621], [9.426, 6.365, 14.086], [4.272, 9.044, 15.589], [0.868, 6.426, 5.862], [0.542, 5.504, 10.969], [1.425, 3.586, 6.043], [3.498, 0.993, 8.385], [4.831, 1.484, 5.688], [4.603, 10.494, 7.755], [8.111, 10.042, 9.914], [6.742, 6.724, 6.671], [9.913, 8.779, 6.603], [4.023, 2.496, 7.987], [3.557, 0.578, 9.947], [10.197, 3.324, 11.94], [0.377, 0.775, 11.968], [6.652, 3.108, 12.58], [6.857, 8.356, 6.915], [3.14, 5.661, 10.129], [10.206, 9.368, 13.538], [9.703, 3.807, 9.403], [5.677, 6.045, 11.116], [1.055, 6.288, 7.481], [1.922, 6.374, 10.984], [7.84, 6.626, 14.22], [1.317, 7.613, 8.371], [7.266, 6.4, 11.321], [0.813, 2.128, 5.64], [8.366, 5.217, 11.179], [2.126, 0.716, 7.533], [4.43, 7.441, 15.289], [2.164, 2.556, 12.709], [6.137, 9.443, 5.919], [4.772, 3.709, 10.685], [1.383, 7.592, 9.966], [4.979, 0.444, 10.752], [6.077, 1.558, 10.291], [6.913, 5.372, 14.566], [5.452, 5.758, 7.042], [5.637, 2.61, 11.492], [3.242, 7.932, 6.25], [4.287, 6.706, 6.435], [5.594, 9.439, 10.774], [4.372, 2.923, 6.444], [5.309, 5.519, 8.648], [0.994, 2.275, 11.684], [7.243, 7.136, 12.748], [4.901, 5.046, 18.745], [1.531, 6.205, 17.249], [2.968, 3.637, 20.47], [4.718, 5.052, 20.956], [7.445, 8.584, 17.107], [9.931, 4.006, 18.278], [4.718, 10.299, 20.969], [6.473, 6.164, 20.676], [4.858, 6.157, 17.002], [9.967, 3.634, 20.474], [1.218, 5.049, 20.956], [2.959, 9.05, 18.386], [2.404, 6.964, 12.332], [2.968, 0.912, 20.673], [10.195, 9.186, 18.342], [4.717, 8.925, 22.441], [9.066, 1.296, 16.246], [8.214, 3.676, 22.429], [5.844, 0.832, 17.172], [5.336, 4.134, 16.296], [9.969, 2.383, 22.058], [2.967, 8.886, 20.486], [4.715, 3.68, 22.427], [1.219, 10.297, 20.969], [10.437, 5.022, 16.657], [7.798, 7.977, 15.105], [1.215, 4.799, 18.821], [10.06, 8.157, 15.25], [5.452, 1.618, 15.319], [8.22, 5.049, 20.959], [1.218, 6.484, 22.487], [9.323, 7.745, 17.157], [4.719, 1.24, 22.486], [6.465, 3.639, 20.472], [6.466, 8.887, 20.486], [8.123, 4.666, 18.78], [7.415, 2.116, 17.578], [1.219, 1.239, 22.488], [1.221, 3.678, 22.427], [8.256, 9.752, 18.663], [2.969, 7.63, 22.065], [6.539, 6.907, 17.479], [8.224, 6.483, 22.49], [9.968, 0.906, 20.678], [6.47, 0.912, 20.676], [10.221, 9.98, 16.386], [5.531, 9.323, 16.587], [4.887, 2.275, 18.186], [10.297, 2.225, 17.566], [9.97, 6.162, 20.672], [9.966, 8.883, 20.484], [4.718, 6.485, 22.485], [6.317, 3.641, 18.448], [8.217, 10.297, 20.971], [6.469, 2.387, 22.056], [1.361, 10.346, 18.822], [3.56, 1.361, 14.106], [8.288, 2.945, 15.205], [2.992, 5.019, 16.199], [2.969, 2.388, 22.055], [4.542, 10.244, 18.775], [2.967, 6.164, 20.671], [3.416, 7.156, 17.84], [1.203, 7.259, 15.587], [6.502, 3.378, 14.61], [8.219, 1.238, 22.491], [9.97, 7.63, 22.065], [1.219, 8.925, 22.441], [6.47, 7.632, 22.067], [2.929, 2.401, 15.834], [8.214, 8.924, 22.443], [1.132, 7.782, 18.435], [2.486, 2.182, 18.437], [10.452, 4.065, 14.497], [4.39, 9.857, 14.172], [10.175, 1.452, 14.467], [4.55, 7.691, 12.937], [7.58, 10.505, 16.203], [3.026, 9.618, 16.438], [9.947, 9.166, 11.036]]}, "run_times": ["melt and quench of 2 cells with the learned potential PET-MAD, 64 runs (152 atoms): 2,214 to 6,472 s each on 4 vCPUs (AMD EPYC, Intel Xeon).", "r²SCAN relaxation, 128 runs (152 atoms): 79 to 532 s each on 16 vCPUs (AMD EPYC, Intel Xeon).", "HSE06 single point, 4 runs (152 atoms): 392 to 471 s each on 16 vCPUs (AMD EPYC)."]}